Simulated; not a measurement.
{"formula": "Y4CuTe2Se", "space_group": "P2/m", "property": "surface energy and work function", "of": {"face": "(1 0 -1)", "terminations": ["Y, with TeSe at 0.17 Å beneath it as cut", "Y2CuTe, with Y at 2.82 Å beneath it as cut"]}, "method": {"name": "r²SCAN+rVV10 on a slab", "program": "dft", "known_error": "In our r²SCAN tests, work functions were 0.2 eV too low on average and up to 0.7 (37 faces of 16 crystals), and five elements' mean surface energies within 21% of measurement; compounds' are untested."}, "notes": ["The surface stress is rough: in our test on one face of a metal, it went from 0.8 to 1.9 N/m with the mesh and the thickness.", "The cut breaks 5.7 Y–Te (3.06 to 3.15 Å), 2.8 Y–Cu (2.82 Å) and 2.8 Y–Se (2.93 Å) bonds per nm², for the two new faces together.", "The slab's two sides differ, so its energy and stress are their means, and any pair of numbers is in the order of the terminations.", "The slab is bare and stoichiometric. A learned potential (PET-OMat) chose its cut and starting positions, from which r²SCAN+rVV10 relaxed it, with its middle held. A reconstruction may have been missed, and no other thickness was tried.", "The values leave out spin–orbit coupling."], "values": {"mean_surface_energy_J_per_m2": 0.81, "work_function_eV": [2.98, 3.68], "mean_tensile_surface_stress_averaged_over_directions_N_per_m": 1.2, "outer_atoms_move_out_from_slab_middle_A": [{"Y": -0.32}, {"Y": -0.1, "Te": 0.12, "Cu": -0.1}]}, "structure": {"cell": {"a": 7.359, "b": 4.076, "c": 7.387, "beta": 108.15}, "sites": [["Y", "2m", 0.2498, 0, 0.7775], ["Y", "2n", 0.2284, 0.5, 0.217], ["Cu", "1a", 0, 0, 0], ["Te", "1f", 0, 0.5, 0.5], ["Te", "1g", 0.5, 0, 0.5], ["Se", "1e", 0.5, 0.5, 0]], "relaxed_in": "r²SCAN+rVV10", "starting_structure": "a calculated one from the Alexandria database", "slab": {"atoms": 24, "thickness_A": 17.9, "surface_cell": {"a": 4.08, "b": 8.65, "gamma": 90.0}}}, "ground_state": {"method": "r²SCAN+rVV10", "program": "dft", "energy_above_hull_meV_per_atom": 31, "magnetic_order": "none"}, "run_times": {"this_property": ["The learned potential PET-OMat, first guess at the structure, which DFT may not use (8 atoms): 7 s on 4 vCPUs (AMD EPYC).", "The learned potential PET-OMat, screening and relaxations of candidate slabs, 3 runs (at most 112 atoms): from 23 s (1 face) to 2.2 min (13 faces) on 16 vCPUs, summing to 3.4 min.", "r²SCAN+rVV10 relaxation in a fixed cell, 3 runs (cell with vacuum, 5 steps): from 40 s (24 atoms, 45 k-points) to 92 s (32 atoms, 25 k-points) on 16 vCPUs, summing to 3.7 min.", "r²SCAN+rVV10 single point, 6 runs: from 17 s (8 atoms, 1,078 k-points) to 1.8 min (24 atoms, 98 k-points, cell with vacuum) on 16 vCPUs, summing to 6.3 min.", "Together these used 3.6 vCPU-hours.", "These runs were for 3 cuts of its faces together."]}}